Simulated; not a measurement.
{"formula": "HfSnS3", "space_group": "Pnma", "property": "electric field gradients and quadrupole couplings", "method": {"name": "r²SCAN+rVV10", "program": "dft", "known_error": "In our tests on 74 crystals, 83 quadrupole couplings of various elements lay typically 10% from the measured ones, and within 25% four times in five, though small ones can be far off."}, "notes": ["The gradients are for atoms at rest. Vzz is the tensor's principal value of largest size. A coupling is the size of eQVzz/h, for the isotope's tabulated quadrupole moment Q (Stone, IAEA, INDC(NDS)-0833, 2021). A site's number counts its element's sites in the structure's order.", "Spin–orbit coupling is left out, which can move the gradients at and beside Hf and Sn. In our tests it moved some heavy elements' by next to nothing, and Bi's in Bi₂Se₃ by over half.", "The remaining notes are on the crystal's structure and ground state.", "The gap in r²SCAN+rVV10 is typically 20 to 30% too narrow, by our tests."], "values": {"sites": {"Hf": {"Vzz_1e21_V_per_m2": -2.88, "asymmetry": 0.35, "isotope": "177Hf", "quadrupole_coupling_size_MHz": 234, "highest_NQR_line_MHz": 49.6}, "Sn": {"Vzz_1e21_V_per_m2": -12.5, "asymmetry": 0.65}, "S1": {"Vzz_1e21_V_per_m2": -1.29, "asymmetry": 0.5, "Vzz_axis": "at 49° to its shortest bond (to Hf)", "isotope": "33S", "quadrupole_coupling_size_MHz": 2.16, "highest_NQR_line_MHz": 1.12}, "S2": {"Vzz_1e21_V_per_m2": 4.63, "asymmetry": 0.14, "Vzz_axis": "towards a neighbouring Sn", "isotope": "33S", "quadrupole_coupling_size_MHz": 7.77, "highest_NQR_line_MHz": 3.9}, "S3": {"Vzz_1e21_V_per_m2": -7.03, "asymmetry": 0.05, "Vzz_axis": "towards a neighbouring Hf", "isotope": "33S", "quadrupole_coupling_size_MHz": 11.8, "highest_NQR_line_MHz": 5.9}}}, "structure": {"cell": {"a": 9.232, "b": 3.694, "c": 13.888}, "sites": [["Hf", "4c", 0.1604, 0.25, 0.0498], ["Sn", "4c", 0.0439, 0.25, 0.6712], ["S", "4c", 0.0142, 0.25, 0.8933], ["S", "4c", 0.1723, 0.25, 0.4942], ["S", "4c", 0.2691, 0.25, 0.2158]], "relaxed_in": "r²SCAN+rVV10", "starting_structure": "a measured one from the Crystallography Open Database"}, "ground_state": {"method": "r²SCAN+rVV10", "program": "dft", "energy_above_hull_meV_per_atom": 0, "magnetic_order": "none"}, "notes_on_the_results": {"notes": ["By Löwdin's projections, S1's p orbital along the axis of Vzz holds 1.58 electrons, and the two across it 1.55 each on average; S2's p orbital along the axis of Vzz holds 1.47 electrons, and the two across it 1.59 each on average; S3's p orbital along the axis of Vzz holds 1.66 electrons, and the two across it 1.47 each on average. These counts move charge from anions to cations, so they compare only between sites with like neighbours, and to about 0.03 electron. In our tests an imbalance of under 0.2 electron followed the gradient poorly."]}, "run_times": {"this_property": ["r²SCAN+rVV10 single point with electric field gradients (20 atoms, 84 k-points): 15 s on 16 vCPUs (AMD EPYC).", "r²SCAN+rVV10 single point (20 atoms, 84 k-points): 20 s on 16 vCPUs (AMD EPYC).", "Together these used 9.3 vCPU-minutes."]}}